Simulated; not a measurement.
{"formula": "RbPbIn2Br5", "space_group": "Cmc2_1", "property": "orbital make-up of the electronic states", "method": {"name": "r²SCAN+rVV10, with Löwdin's projections of the states", "program": "our DFT code", "known_error": "In our tests on 61 crystals, our DFT code and VASP agreed within 0.05 eV on a centre and 1 point on a share nine times in ten, but another choice of orbitals often changes a share by 10 to 60% of itself, and typically moves a centre by 0.1 eV, or by 0.3 for an early metal's d and 0.7 for a metal's p."}, "notes": ["Our DFT code projects the states on free atoms' orbitals, made orthogonal by Löwdin's method, and our own script averages over energy, so counts and shares are approximate.", "A shell's centre is the mean energy of the middle 80% of its filled states, over all its element's atoms, and its marks are the means around their 10% and 90% points. Its count includes its share of the bonds, so a formally empty shell has one too.", "Energies are from the valence-band top, and states are counted down to −17 eV. A shell may have gaps between its marks, so its centre is a mean and needn't be a level. Weight in a distant band can pull a mark far out, and the centre too.", "The shares of the highest filled and the lowest empty state are means over any states that are degenerate with them. Those within 0.3 eV can differ, since a flatter band nearby can outweigh that state.", "The rest of the states lies in shells that aren't named, such as most elements' outer s, or in no orbital, as between the atoms. Most metals' empty p shells aren't projected on, so their neighbours' counts and shares take in part of that weight.", "These states are calculated without spin–orbit coupling, which would split Br 4p, In 5p, Pb 6p and Rb 4p.", "The remaining notes are on the crystal's structure and ground state.", "Without spin–orbit coupling, the gap in r²SCAN+rVV10 of a halide of Tl or Pb is typically about 10% too narrow.", "With spin–orbit coupling a gap in r²SCAN+rVV10 is usually too narrow, so it needn't be nearer the real one than the gap without."], "structure": {"cell": {"a": 4.399, "b": 19.231, "c": 16.474}, "sites": [["Rb", "4a", 0, 0.0634, 0], ["Pb", "4a", 0, 0.245, 0.3811], ["In", "4a", 0, 0.354, 0.1648], ["In", "4a", 0, 0.4459, 0.7771], ["Br", "4a", 0, 0.031, 0.6661], ["Br", "4a", 0, 0.092, 0.4109], ["Br", "4a", 0, 0.2369, 0.0053], ["Br", "4a", 0, 0.2635, 0.7515], ["Br", "4a", 0, 0.4036, 0.3532]], "relaxed_in": "r²SCAN+rVV10", "starting_structure": "a calculated one from the Alexandria database"}, "values": {"filled_shells": {"Rb 4p": {"electrons_per_atom": 6.0, "centre_eV": -10.81, "lower_mark_eV": -11.0, "upper_mark_eV": -10.7}, "Pb 6s": {"electrons_per_atom": 2.0, "centre_eV": -7.34, "lower_mark_eV": -8.4, "upper_mark_eV": -1.5}, "Pb 6p": {"electrons_per_atom": 1.4, "centre_eV": null, "lower_mark_eV": null, "upper_mark_eV": -2.7}, "In 5s": {"electrons_per_atom": 1.9, "centre_eV": -2.57, "lower_mark_eV": -4.7, "upper_mark_eV": -0.3}, "In 5p": {"electrons_per_atom": 0.8, "centre_eV": null, "lower_mark_eV": null, "upper_mark_eV": -1.4}, "Br 4p": {"electrons_per_atom": 5.4, "centre_eV": -2.5, "lower_mark_eV": -3.9, "upper_mark_eV": -1.4}}, "shares_within_0.3_eV_of_the_valence_band_top_percent": {"Br 4p": 49, "In 5s": 45, "In 5p": 3, "Pb 6p": 1, "the rest": 2}, "shares_within_0.3_eV_of_the_conduction_band_bottom_percent": {"Pb 6p": 47, "In 5p": 30, "Br 4p": 8, "In 5s": 1, "the rest": 14}, "shares_of_the_highest_filled_state_percent": {"Br 4p": 50, "In 5s": 46, "In 5p": 2, "Pb 6p": 1, "the rest": 1}, "shares_of_the_lowest_empty_state_percent": {"Pb 6p": 50, "In 5p": 28, "Br 4p": 3, "In 5s": 3, "the rest": 16}}, "ground_state": {"method": "r²SCAN+rVV10", "program": "our DFT code", "energy_above_hull_meV_per_atom": 97, "magnetic_order": "none"}, "notes_on_the_results": {"notes": ["Part of Pb 6p lies far down, among the s bands, which pull its lower mark down to −14.4 eV, and can pull its centre too, which comes out at −4.47 eV, so neither is given as a value.", "Part of In 5p lies far down, among the s bands, which pull its lower mark down to −14.7 eV, and can pull its centre too, which comes out at −4.44 eV, so neither is given as a value.", "The highest energy at which Rb 4p holds most of the states is −10.73 eV, and the next band begins 2.60 eV above that."]}, "run_times": {"this_property": ["Our DFT code, r²SCAN+rVV10 single point with density of states (18 atoms, 108 k-points, 676-point k-mesh for the density of states): 4.4 min on 16 vCPUs (Intel Xeon)."]}}